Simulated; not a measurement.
{"formula": "CdCl2", "space_group": "R-3m", "property": "the gap in a hybrid made for molecules, with unscreened exchange at long range", "method": {"name": "a long-range corrected hybrid, starting from the crystal as relaxed in r²SCAN+rVV10", "program": "dft", "settings": {"hybrid": "CAM-B3LYP"}, "run_in": "CAM-B3LYP", "as_run": ["The DFT code calculated the crystal as relaxed in r²SCAN+rVV10, with no atom moved, in CAM-B3LYP, which has 19% exact exchange at short range and 65% at long range, with parameters fitted to molecules."], "in_general": "CAM-B3LYP (Yanai et al., 2004) and LC-ωPBE (Vydrov and Scuseria, 2006) lack a crystal's screening. Spin–orbit coupling and zero-point motion are left out. Allowing for those, in our tests CAM-B3LYP's gaps were 1 to 3 eV too wide in semiconductors and main-group oxides, and LC-ωPBE's 4 to 5, reaching 5 and 7 with partly filled d shells. CAM-B3LYP was within about 1 eV in alkali halides and alkaline-earth fluorides. The DFT code gives the levels and the moments. Our own scripts find the band edges, taking levels between the k-mesh's points from a like hybrid of shorter range."}, "notes": ["The DFT code calculated the crystal as relaxed in r²SCAN+rVV10, with no atom moved, in CAM-B3LYP, which has 19% exact exchange at short range and 65% at long range, with parameters fitted to molecules."], "structure": {"cell": {"a": 3.833, "c": 17.451}, "sites": [["Cd", "3a", 0, 0, 0], ["Cl", "6c", 0, 0, 0.2511]], "relaxed_in": "r²SCAN+rVV10", "starting_structure": "a measured one from the Crystallography Open Database"}, "values": {"band_gap_by_CAM-B3LYP_in_eV": 7.81}, "notes_on_the_results": {"notes": ["Band gap (CAM-B3LYP): 7.81 eV, indirect, from a point near k = (0.17, 0.17, 0) to Γ. The least direct gap is 8.01 eV, at Γ. r²SCAN+rVV10's own gap is 4.11 eV, from the zone-boundary point k = (0, 0.5, 1) to Γ, and its least direct gap is 4.33 eV. Here k is in the reciprocal axes of the conventional cell."]}, "run_times": {"this_calculation": ["CAM-B3LYP single point (3 atoms, 108 k-points): 8 s on 16 vCPUs (AMD EPYC).", "The DFT code, double-range-separated hybrid single point with band energies (3 atoms, 108 k-points, bands at 3 k-points): 7 s on 16 vCPUs (AMD EPYC).", "Together these used 4.0 vCPU-minutes."]}}